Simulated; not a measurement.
{"formula": "CsSnCl3", "space_group": "Pm-3m", "property": "relaxed structure and ground state", "method": {"name": "optB88-vdW", "program": "VASP 6.6.1", "in_general": "The crystal is relaxed with density functional theory in VASP, a plane-wave PAW code, using optB88-vdW, a nonlocal van der Waals functional, with spin. DFT starts from a learned potential's guess (PET-MAD or PET-OMat) where that lies near the starting structure, and from the starting structure too where the guess goes far. A few collinear magnetic orders are tried wherever a moment survives, and the relaxation keeps the starting symmetry unless such an order lowers it. All this is at 0 K, for perfectly ordered crystals, without zero-point energy, spin–orbit coupling or a Hubbard U. VASP gives the energies, forces and stresses, and our own optimiser moves the atoms and the cell, with the stress corrected for the finite cutoff."}, "values": {"volume_Å3_per_atom": 34.4, "density_g_per_cm3": 3.46, "formation_energy_eV_per_atom": -1.692, "band_gap_eV": 0.91, "least_direct_gap_eV": 0.91, "magnetic_order": "none"}, "structure": {"cell": {"a": 5.561}, "sites": [["Cs", "1a", 0, 0, 0], ["Sn", "1b", 0.5, 0.5, 0.5], ["Cl", "3c", 0, 0.5, 0.5]], "relaxed_in": "optB88-vdW", "starting_structure": "a calculated one from the Materials Project", "before_relaxation": {"space_group": "Pm-3m", "cell": {"a": 5.565}, "sites": [["Cs", "1a", 0, 0, 0], ["Sn", "1b", 0.5, 0.5, 0.5], ["Cl", "3c", 0, 0.5, 0.5]]}}, "notes_on_the_results": {"notes": ["Relaxed CsSnCl₃: space group Pm-3m, 5 atoms in the primitive cell, 34.40 Å³ per atom, 3.46 g/cm³", "Neighbours: Cs has 12 Cl at 3.93 Å [CsCl₁₂ cuboctahedron]. Sn has 6 Cl at 2.78 Å [SnCl₆ octahedron]. Cl has 2 Sn at 2.78 Å (180° apart) and 4 Cs at 3.93 Å.", "Formation energy: −1.692 eV per atom, from bcc Cs (space group Im-3m), grey Sn (space group Fd-3m) and Cl₂ molecules.", "Magnetism: no moments survive from a start with parallel spins.", "Band gap (optB88-vdW): 0.91 eV, direct, at R."]}, "run_times": {"this_calculation": ["VASP, optB88-vdW single point (5 atoms, 32 k-points, spin-polarised, light settings): 18 s on 16 vCPUs (Intel Xeon).", "The learned potential PET-OMat, finite-difference Hessian to precondition DFT's relaxation, 3 runs (5 atoms): 5 to 8 s each on 4 vCPUs (AMD EPYC), summing to 20 s.", "VASP, optB88-vdW relaxation, 3 runs (5 atoms, 3 steps): from 38 s (54 k-points) to 61 s (32 k-points) on 16 vCPUs, summing to 2.4 min.", "VASP, optB88-vdW single point with band energies (5 atoms, 54 k-points, bands at 48 k-points): 33 s on 16 vCPUs (AMD EPYC).", "Together these used 53 vCPU-minutes."]}}